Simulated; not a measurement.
{"formula": "K2CaCu2Cl6", "space_group": "C2/m", "property": "relaxed structure and formation energy", "method": {"name": "r²SCAN+rVV10", "program": "dft"}, "notes": ["A learned potential took the relaxation's first steps, and DFT finished it. No distortion of lower symmetry was looked for, except any that an order of spins or orbitals brings, so the crystal may be unstable against one.", "The hull is built from a list of measured and predicted phases of these elements, in the same method. Most of those were relaxed by a learned potential and then loosely by DFT, which in a few left the potential's cell as it was.", "In our tests the cohesive energies of 22 transition metals missed by 0.4 eV per atom on average, and a compound carries its elements' errors in proportion.", "A label such as Cl1 counts that element's sites, in the structure's order.", "The formation energy is relative to bcc K, fcc Ca, fcc Cu and Cl₂ molecules.", "Our list of phases has no other structure of this formula, so none was compared.", "r²SCAN binds monovalent Cu in halides too weakly against divalent Cu and the metal, by 0.3 to 0.5 eV for each Cu atom in our tests against measurement. So it makes the real CuCl, CuBr and CuI unstable, and halides with less Cu too stable.", "r²SCAN+rVV10 puts Cu's and Ag's filled d levels too high, so such a compound's gap is typically 1 to 2 eV too narrow, and can close."], "structure": {"cell": {"a": 12.514, "b": 7.249, "c": 7.339, "beta": 120.87}, "sites": [["K", "4i", 0.2332, 0, 0.7009], ["Ca", "2a", 0, 0, 0], ["Cu", "4i", 0.4505, 0, 0.294], ["Cl", "4i", 0.2451, 0, 0.1323], ["Cl", "8j", 0.0599, 0.2491, 0.313]], "relaxed_in": "r²SCAN+rVV10", "before_relaxation": {"source": "a calculated one from the Alexandria database", "space_group": "C2/m", "cell": {"a": 12.653, "b": 7.371, "c": 7.591, "beta": 120.77}, "sites": [["K", "4i", 0.229, 0, 0.6956], ["Ca", "2a", 0, 0, 0], ["Cu", "4i", 0.4511, 0, 0.2881], ["Cl", "4i", 0.2452, 0, 0.1247], ["Cl", "8j", 0.0587, 0.2486, 0.3067]]}}, "values": {"formation_energy_eV_per_atom": -1.793, "energy_above_hull_meV_per_atom": 54, "cohesive_energy_eV_per_atom": 3.63, "band_gap_eV": 2.77, "gap_is_direct": false, "least_direct_gap_eV": 2.81, "density_g_per_cm3": 2.66, "volume_Å3_per_atom": 25.97, "magnetic_order": "none", "dimensions_of_bonding": 3, "is_polar": false, "nearest_neighbours_Å": {"Cu–Cl": 2.21, "Ca–Cl": 2.7, "K–Cl": 3.09}, "neighbours": {"K": "7 Cl (5 at 3.09 to 3.21 and 2 at 3.79 Å) and 1 Cu at 3.77 Å [2 more Cl at 4.04 Å]", "Ca": "6 Cl (2 at 2.70 and 4 at 2.71 Å) [CaCl₆ octahedron, angles 84 to 96°]", "Cu": "3 Cl (1 at 2.21 and 2 at 2.24 Å) and 1 Cu at 2.61 Å [CuCl₃, with angles of 109 and 123°]", "Cl1": "1 Cu at 2.21 Å, 1 Ca at 2.70 Å and 3 K (1 at 3.09 and 2 at 3.79 Å)", "Cl2": "1 Cu at 2.24 Å, 1 Ca at 2.71 Å and 2 K at 3.12 and 3.21 Å"}, "lowest_mixture_of_other_formulas": [{"formula": "KCaCl3", "space_group": "Cmcm", "share_of_atoms": 0.455, "formation_energy_eV_per_atom": -2.634, "structure_is_by_analogy": true}, {"formula": "K2Cu2Cl5", "space_group": "Ima2", "share_of_atoms": 0.409, "formation_energy_eV_per_atom": -1.447, "structure_is_from": "Alexandria"}, {"formula": "Cu3Cl4", "space_group": "I-42m", "share_of_atoms": 0.08, "formation_energy_eV_per_atom": -0.725, "structure_is_from": "OQMD"}, {"formula": "Cu", "share_of_atoms": 0.057}], "energy_above_that_mixture_meV_per_atom": 54}, "notes_on_the_results": {"notes": ["Through its 6 Cl, Ca shares corners with 6 Cu. Through its 3 Cl, Cu shares corners with 3 Ca. That count leaves out K.", "No moments survive from a start with parallel spins.", "The band gap is indirect, from the zone-boundary point k = (0, 0, 0.5) to Γ. The least direct gap lies at Γ. Here k is in the reciprocal axes of the conventional cell."], "on_the_method": {"known_error": "On compounds with a large volume per atom in our tests, it missed measured formation enthalpies by 0.06 eV per atom and volumes by 1.7% on average. Its competing phases and elements may have used any of our builds. Put on one zero, their energies agreed within 0.13 meV per atom in nine of ten, but about one magnetic run in fifty ended in another state."}}, "run_times": {"relaxation_and_ground_state": ["The learned potential PET-MAD, first guess at the structure, which DFT may not use (11 atoms): 13 s on 4 vCPUs (Intel Xeon).", "r²SCAN+rVV10 single point (11 atoms, 36 k-points, spin-polarised): 16 s on 4 vCPUs (Intel Xeon).", "r²SCAN+rVV10 single point (11 atoms, 5×5×5 k-mesh): 7 s on 16 vCPUs (Intel Xeon).", "r²SCAN+rVV10 relaxation (11 atoms, 36 k-points, 5 steps): 7 s on 16 vCPUs (Intel Xeon).", "r²SCAN+rVV10 single point with band energies (11 atoms, 36 k-points, bands at 85 k-points): 6 s on 16 vCPUs (Intel Xeon).", "r²SCAN+rVV10 single point with band energies (11 atoms, 36 k-points, bands at 21 k-points): 12 s on 4 vCPUs (Intel Xeon).", "Together these used 8.1 vCPU-minutes."]}}